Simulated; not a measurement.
{"formula": "Fe5B2", "space_group": "Cmmm", "property": "magnetocrystalline anisotropy and orbital moments", "method": {"name": "r²SCAN with spin–orbit coupling, in the projected form, by second variation, summed by tetrahedra", "program": "dft", "known_error": "On 20 ferromagnetic metals in our tests, given their measured structures and orders, it had the measured easy direction for 16 and the anisotropy constant within a factor of two for 10, but another order can reverse its sign. r²SCAN has no unique form for spins that can tilt. On 60 random magnets with small cells, in the DFT code but with smearing, older PAW data and coarser k-meshes, the spin–orbit part in its multicollinear form, which we trust less, differed from the projected form's by a median of 21%, and had the other sign for 6. In the projected form, second variation came within 10% of self-consistent runs for 56 of the 58 of those that had both."}, "notes": ["Spin–orbit coupling is added to the collinear state by second variation. In r²SCAN the spin moments within atomic spheres are Fe1 2.84, Fe2 2.10, Fe3 2.81, B −0.05 μB.", "The anisotropy field is 2K/M, the magnetic hardness is √(K/μ₀M²), and the bound on the energy product is for a coercivity as large as that field.", "The anisotropy is for 0 K, and includes the dipolar energy. We haven't tested the orbital moments against measurements.", "An element's sites are numbered as they come in the structure.", "The remaining notes are on the crystal's structure and ground state.", "r²SCAN puts the magnetic metals Cr, Fe and Co too low in energy beside many of their compounds, so one that has been made can seem unstable, most of all where that element is among its competing phases.", "r²SCAN can give a metal moments that are too large, or that the real one lacks, and can choose the wrong order."], "values": {"anisotropy_constant_MJ_per_m3": 0.67, "anisotropy_energy_meV_per_magnetic_atom": 0.057, "easy_axis": "a", "hard_axis": "b", "direction_is_clear_of_the_k_point_error": true, "anisotropy_field_T": 0.81, "magnetic_hardness_parameter": 0.44, "bound_on_the_energy_product_kJ_per_m3": 823, "spin_magnetisation_T": 2.09, "orbital_moments_μB": {"spins along a": {"Fe1": 0.051, "Fe2": 0.036, "Fe3": 0.051, "B": -0.003}, "spins along c": {"Fe1": 0.05, "Fe2": 0.042, "Fe3": 0.051, "B": -0.002}}}, "structure": {"cell": {"a": 2.9, "b": 16.402, "c": 2.862}, "sites": [["Fe", "2a", 0, 0, 0], ["Fe", "4i", 0, 0.1797, 0], ["Fe", "4j", 0, 0.4138, 0.5], ["B", "4j", 0, 0.2805, 0.5]], "relaxed_in": "r²SCAN", "starting_structure": "a calculated one from the Alexandria database"}, "ground_state": {"method": "r²SCAN", "program": "dft", "energy_above_hull_meV_per_atom": 21, "magnetic_order": "ferromagnetic"}, "notes_on_the_results": {"notes": ["The easiest direction is a. Spins along c cost 0.057 meV per magnetic atom more, and along b, the hardest, 0.075. The barrier between the first two is K = 0.67 MJ/m³, to within about 0.01 from the k-points and how they are summed.", "In meV per magnetic atom, the energy along c less that along a is made of +0.056 from spin–orbit coupling in second variation with smearing, +0.000 from removing the smearing and +0.001 from the dipolar fields between the atoms (without a sample's shape). Half the change in each element's spin–orbit energy is Fe +0.055, B +0.000. That splits what two elements cause together equally between them, and would add up to the first part if second order were exact.", "Orbital moments are means over a site's atoms, projected on orthogonalised (Löwdin) atomic orbitals, in second variation, and positive where parallel to the atom's spin.", "The dipolar part is summed over the spin density of the run without spin–orbit coupling. It leaves out each atom's field on itself, taking an atom to be all the points that lie nearest to it.", "In its projected form, r²SCAN sees the spin density only along the direction that is being tested, so a tilt of the spins away from that direction has no exchange field.", "The finest k-mesh has 6,400 points. The directions' energies are summed on it by tetrahedra, which have no smearing but converge more slowly with the k-mesh. The density, the spin and orbital moments and the elements' shares have a Gaussian smearing of 0.1 eV. The PAW data and the cutoff, of 561 eV, are the defaults of the DFT code."]}, "run_times": {"this_property": ["r²SCAN single point (7 atoms, 800 k-points, spin-polarised): 28 s on 4 vCPUs (Intel Xeon).", "NumPy and SciPy, dipolar sum over the spin density: 4 s on 4 vCPUs (Intel Xeon).", "r²SCAN single point with force-theorem magnetic anisotropy, continued from the converged state (7 atoms, 800 k-points, 6,400-point k-mesh for the non-self-consistent bands, spin-polarised): 5.2 min on 4 vCPUs (Intel Xeon).", "Together these used 23 vCPU-minutes."]}}